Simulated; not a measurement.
{"formula": "Ca4MgSi2N6", "space_group": "Fddd", "property": "point defect", "of": {"defect": "O on N's site", "site": ["N", "32h", 0.0884, 0.371, 0.4481]}, "method": {"name": "r²SCAN supercell at one k-point, searched from several starting structures in PBEsol, relaxed in VASP, given its energies by single points in our DFT code, corrected for its size, and set against HSE06's band edges", "program": "VASP 6.6.1 for the supercells' structures, with our DFT code for their energies, our DFT code for the band edges and the permittivity, and pydefect 0.10.1 for the correction", "known_error": "Twenty donors' levels were 0.15 eV from measured ones on average, but the seven deeper than 0.1 eV were 0.4 off and the worst 1.4; formation energies were 0.5 eV off for Schottky and Frenkel pairs, nearly all in halides, and a like calculation of neutral oxygen vacancies was 0.8 eV off. All those tests but the oxygen vacancies' had VASP's energies for the supercells, and not our DFT code's. The cells weren't relaxed again in our DFT code, which would usually change the energies only slightly."}, "notes": ["Charges from +1 to −1 were calculated, in a supercell of 78 atoms whose images lie 9.6 Å apart. There, at one mean-value k-point, away from Γ, VASP relaxed eleven defect structures with PBEsol, and then, with r²SCAN, the best at each charge that the defect held. A relaxation stops, often at its first step in the second functional, once it is predicted to gain under 4 meV more in the first or 8 meV in the second, and that gain is counted. One that runs out of steps may have up to 50 meV left. The size correction (after Kumagai and Oba) uses a static permittivity of 13 to 35 by axis. Of two sites it is on the one that is lowest at a charge of +1, by 0.40 eV in PBEsol. Its other charges were started only there, and on another site its levels may differ.", "The remaining notes are on the crystal's structure and ground state.", "The gap in r²SCAN is typically 20 to 30% too narrow, by our tests."], "caution": "Some of these results are doubtful; see the notes after them.", "values": {"host_band_gap_eV": 3.65, "stable_charges": [1, 0], "further_charges_may_be_stable": true, "transition_levels": [{"charges": "+1/0", "above_valence_band_eV": null, "below_conduction_band_eV": null}], "formation_energy_with_fermi_level_at_valence_band_top_eV": {"+1": -1.15, "0": null, "-1": 6.2}, "formation_energy_with_fermi_level_in_mid_gap_eV": 0.67, "growth_for_these_energies": {"favours_the_defect": "most", "chemical_potentials_from_elements_at_0_K_eV": {"O": -5.92, "N": -2.24}, "in_equilibrium_with": ["solid CaSiN₂ from our own calculations", "solid CaO from the Materials Project", "solid CaMgSi from the Materials Project", "solid MgSiN₂ from the Materials Project"]}, "unpaired_electrons": {"+1": 0, "0": 1}}, "structure": {"origin_choice": 2, "cell": {"a": 7.559, "b": 9.624, "c": 19.273}, "sites": [["Ca", "16g", 0.125, 0.125, 0.2876], ["Ca", "16g", 0.125, 0.125, 0.4729], ["Mg", "8a", 0.125, 0.125, 0.125], ["Si", "16e", 0.4682, 0.125, 0.125], ["N", "16f", 0.125, 0.4852, 0.125], ["N", "32h", 0.0884, 0.371, 0.4481]], "relaxed_in": "r²SCAN", "starting_structure": "a guess, made by putting other elements into another crystal's structure, and relaxing or resizing it with learned potentials"}, "ground_state": {"method": "r²SCAN", "program": "our DFT code", "energy_above_hull_meV_per_atom": 0, "magnetic_order": "none"}, "notes_on_the_results": {"notes": ["Aligned by the mean electrostatic potential, HSE06's valence-band top lies 0.52 eV below r²SCAN's, and its conduction-band bottom 0.07 eV above r²SCAN's, whose gap is 3.05 eV with the supercell's settings. Unless it is said below, a deep level stays put while those edges move, so its depth changes by that edge's shift.", "The formation energies and levels are from single points in our DFT code with r²SCAN, at the same k-point, on the structures that VASP relaxed: the perfect cell's and the defect's at charges of +1, 0 and −1, and also as the trapped electron distorts it. The elements' energies are our DFT code's too, as the chemical potentials are. The structures, the spins, the orbitals that decide which states count and the relaxation that follows a capture are VASP's. So are r²SCAN's own gap and band edges above.", "It isn't known whether the defect can turn negative.", "At a charge of +1, it has 1 Si at 1.70 Å, 1 Mg at 2.15 Å and 3 Ca at 2.43 to 2.51 Å, where N had 1 Si at 1.72 Å, 1 Mg at 2.14 Å and 3 Ca at 2.36 to 2.48 Å. At a charge of 0 the defect has the localised electron. 24% of its orbital is on one Ca, with 12% on another Ca, 9% on one Mg, 17% in all on two N and 8% on one O nearby. The first Ca's 5 bonds to N, of 2.40 to 2.93 Å, lengthen by between 0.00 and 0.11 Å, and its bond to O, of 2.50 Å, lengthens by 0.02 Å.", "At a charge of −1 it or the atoms near it can rearrange, but the best such structure that was found misses being stable by 0.46 eV where it comes nearest: it has 1 Si at 1.80 Å and 4 Ca at 2.28 to 2.49 Å, where N had 1 Si at 1.72 Å, 1 Mg at 2.14 Å and 3 Ca at 2.36 to 2.48 Å (of which 1 Mg is now 2.90 Å away), and lies 0.6 Å off the site.", "The following capture's numbers are only for information, and aren't settled, since the energy of one of its two charges isn't. At a charge of 0 the defect can capture a hole from the valence-band top, which frees 3.25 eV. The atoms then move, by 2.3 amu^½ Å in mass-weighted distance, and give 0.97 eV to phonons, so the emission peaks at 2.28 eV. Of that relaxation, 0.30 eV is the correction for the cell's size, mostly for the ions' polarisation beyond it. The motion and its forces are only those within the cell. By the forces that set off that motion, the phonons' mean energy is 62 meV, and so the Huang–Rhys factor is 16. That makes the band 0.58 eV wide at half its height in the cold, and 0.63 eV at 300 K. The two states' parabolas cross 1.3 eV up, which is the classical barrier to capture without light. Any error in HSE06's gap passes into these energies.", "At a charge of 0 the electron is loosely trapped. In our tests such ones came out up to 1.1 eV deeper than in HSE06, so that charge's energy and levels aren't settled.", "These numbers aren't settled, and are only for information. With the Fermi level at the valence-band top, the formation energy came out at 2.10 eV at a charge of 0. A localised carrier's energy is from an orbital of the distorted cell without it, and moves with its band edge from r²SCAN to HSE06. Counted from the valence-band top, the runs put the level (+1/0) at 3.25 eV.", "N₂ and O₂ are taken as no richer than at 1000 K and 1 bar, and all else is at 0 K. With the Fermi level less than 1.15 eV above the valence-band top its energy is below zero, so it would form until it had pushed the Fermi level back.", "Only the nearest neighbours are listed, so longer bonds may be left out. HSE06 often makes so wide a gap too narrow, by a few tenths of an eV or, in the widest, by over 2 eV, so levels may lie further from one edge or both than is given, and one just inside the true gap may be missed. The edges' error also passes into the formation energies of charged states, and of those with a shallow or localised carrier."]}, "run_times": {"this_property": ["Our DFT code, r²SCAN single point (26 atoms, 32 k-points): 11 s on 4 vCPUs (AMD EPYC).", "Our DFT code, HSE06 single point with band energies (26 atoms, 3×3×3 k-mesh, bands at 4 k-points): 97 s on 16 vCPUs (AMD EPYC).", "Our DFT code, r²SCAN single point with band energies (26 atoms, 63 k-points, bands at 4 k-points): 18 s on 4 vCPUs (AMD EPYC).", "Our DFT code, r²SCAN DFPT Γ-point phonons, permittivity and Born charges with their ground state (26 atoms, 32 k-points, further k-points of its own for the field's response): 43 s on 16 vCPUs (AMD EPYC).", "pydefect, finite-size charge corrections, 19 runs: 2 to 5 s each on 4 vCPUs (AMD EPYC), summing to 58 s.", "Our DFT code, r²SCAN single point, 5 runs (78 atoms, 1 k-point): from 22 s to 66 s (spin-polarised) on 4 vCPUs (Intel Xeon), summing to 3.2 min.", "Our DFT code, r²SCAN single point with band energies (26 atoms, 63 k-points, bands at 13 k-points): 48 s on 4 vCPUs (Intel Xeon).", "Its runs, timed or not, include those on the perfect crystal, and any on an element, but not those behind its hull of competing phases."]}}